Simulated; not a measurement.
{"formula": "Mn2AgAu8", "space_group": "C2/m", "property": "altermagnetism and spin splitting", "method": {"name": "r²SCAN", "program": "dft", "known_error": "Its classing of a given order agreed with a second analysis for all 137 antiferromagnets in our tests, so it is as sure as the calculated order and structure."}, "notes": ["In the calculated order, spins are opposed in all of the Mn–Mn pairs at 3.03 Å and in none at 4.07 Å. The real crystal's pattern can be another.", "The values leave out spin–orbit coupling.", "The remaining notes are on the crystal's structure and ground state.", "r²SCAN can give a metal moments that are too large, or that the real one lacks, and can choose the wrong order."], "structure": {"cell": {"a": 14.701, "b": 4.071, "c": 6.562, "beta": 106.36}, "sites": [["Mn", "4i", 0.2753, 0, 0.3541], ["Ag", "2a", 0, 0, 0], ["Au", "4i", 0.099, 0, 0.4603], ["Au", "4i", 0.1818, 0, 0.9133], ["Au", "4i", 0.3573, 0, 0.8], ["Au", "4i", 0.4544, 0, 0.2718]], "relaxed_in": "r²SCAN", "starting_structure": "a calculated one from the Alexandria database"}, "values": {"is_altermagnet": false, "largest_spin_moment_within_a_sphere_μB": 4.27}, "ground_state": {"method": "r²SCAN", "program": "dft", "energy_above_hull_meV_per_atom": 20, "magnetic_order": "antiferromagnetic"}, "notes_on_the_results": {"notes": ["It isn't an altermagnet, since a translation takes one spin's atoms to the other's, which makes the two spins' bands the same at every k-point. None of the orders that were searched is one."]}}